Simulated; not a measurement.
{"formula": "KAgReCl6", "space_group": "P-31c", "property": "electric field gradients and quadrupole couplings", "method": {"name": "r²SCAN+rVV10", "program": "dft", "known_error": "In our tests on 74 crystals, none a known magnet or with a U, 83 quadrupole couplings lay typically 10% from the measured ones, but small ones can be far off, and in four salts with nearly degenerate d orbitals Fe's Mössbauer splittings were mostly 1.6 to 3 times too large."}, "notes": ["The gradients are for atoms at rest. Vzz is the tensor's principal value of largest size. A coupling is the size of eQVzz/h, for the isotope's tabulated quadrupole moment Q (Stone, IAEA, INDC(NDS)-0833, 2021). The gradients are calculated with harder PAW data than usual, which can change the gradients at elements other than Re by about a tenth.", "Spin–orbit coupling is left out, which can move the gradients at and beside Re. In our tests it moved some heavy elements' by next to nothing, and Bi's in Bi₂Se₃ by over half.", "The gradients are those of the magnetic state, whose order, uneven filling of the orbitals or slight distortion can give a site a gradient or an asymmetry that the structure's symmetry forbids. Where it makes a site's atoms differ, the largest is given. An NQR line leaves out the hyperfine field of that order, which would split it.", "The remaining notes are on the crystal's structure and ground state.", "Without a U, the gap in r²SCAN+rVV10 of a compound with moments on an open d shell can be several times too narrow.", "With spin–orbit coupling a gap in r²SCAN+rVV10 is usually too narrow, so it needn't be nearer the real one than the gap without.", "The magnetic orders were compared without spin–orbit coupling, which is strong on Re, and can change which is lowest.", "r²SCAN+rVV10 can choose the wrong magnetic order, or give one to a crystal that really has none."], "caution": "The crystal's structure or ground state is in some doubt; see the notes after the results.", "values": {"sites": {"K": {"Vzz_1e21_V_per_m2": -0.24, "asymmetry": 0.03, "isotope": "39K", "quadrupole_coupling_size_MHz": 0.351, "highest_NQR_line_MHz": 0.175}, "Ag": {"Vzz_1e21_V_per_m2": 2.8, "asymmetry": 0.01}, "Re": {"Vzz_1e21_V_per_m2": -0.29, "asymmetry": 0.08, "Vzz_axis": "along c", "isotope": "187Re", "quadrupole_coupling_size_MHz": 13.5, "highest_NQR_line_MHz": 4.06}, "Cl": {"Vzz_1e21_V_per_m2": 14.4, "asymmetry": 0.33, "isotope": "35Cl", "quadrupole_coupling_size_MHz": 28.4, "highest_NQR_line_MHz": 14.4}}}, "structure": {"cell": {"a": 6.776, "c": 12.465}, "sites": [["K", "2b", 0, 0, 0], ["Ag", "2c", "1/3", "2/3", 0.25], ["Re", "2d", "2/3", "1/3", 0.25], ["Cl", "12i", 0.0418, 0.3905, 0.64]], "relaxed_in": "r²SCAN+rVV10", "starting_structure": "a calculated one from the Alexandria database"}, "ground_state": {"method": "r²SCAN+rVV10", "program": "dft", "energy_above_hull_meV_per_atom": 48, "magnetic_order": "antiferromagnetic"}, "notes_on_the_results": {"notes": ["By Löwdin's projections, Re's d orbitals hold 5.26 electrons, and dxy + dx²−y² − (dxz + dyz)/2 − dz² is 0.00, with z along the axis of Vzz. These counts move charge from anions to cations, so they compare only between sites with like neighbours, and to about 0.03 electron. A positive imbalance makes Vzz more positive, but uneven p orbitals, which aren't counted, often outweigh it.", "The remaining notes are on the crystal's structure and ground state.", "The ground state's band edges weren't searched for again with spin–orbit coupling, so its gap with that may be too wide."]}, "run_times": {"this_property": ["r²SCAN+rVV10 single point with electric field gradients (36 atoms, 54 k-points, spin-polarised, 800 eV cutoff): 5.3 min on 16 vCPUs (Intel Xeon).", "r²SCAN+rVV10 single point (36 atoms, 54 k-points, spin-polarised): 2.7 min on 16 vCPUs (Intel Xeon).", "Together these used 2.1 vCPU-hours."]}}